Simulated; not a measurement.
{"material": "amorphous Si₇₅B₂₅ oxynitride with 14% N", "family": "silicate glasses and oxynitrides", "design": {"base": "Si", "second": "B", "second_percent": 25, "third": null, "third_percent": 0, "fourth": null, "fourth_percent": 0, "nitrogen": 14}, "nominal_atomic_percent": {"B": 9.08, "N": 8.91, "O": 54.75, "Si": 27.25}, "method": "One cell of this glass, which learned potentials quenched from the melt and DFT then relaxed. One cell's values scatter about the glass's. Springs kept the hot anions from pairing. So fast a quench leaves more disorder than a real glass has, and the composition may really crystallise or unmix. VASP then calculated the cells in r²SCAN+rVV10 at one k-point, without spin. A cell counts as relaxed if no force is over 0.15 eV/Å. A learned potential proposes how the ions follow a strain or a field, and directions in which it slides are pinned. That can leave one cell's modulus a fifth too high. The moduli are Voigt's averages, an upper bound. Neighbours are counted within 1.32 times the cation's usual distance to its three nearest anions, and their means are over the cations. The mean bond length averages each kind of bond's median. The formation energy is from the elements' crystals and molecules, whose runs had their own cutoff and k-meshes, with no correction. The electrons' responses are plain r²SCAN's. The spectrum is of independent electrons on a finer mesh, with the empty bands raised by HSE06's shift. Tauc's line is fitted where α is 30,000 to 200,000 per cm, and no gap is given where it ends well below the cells' lowest transitions. The index is at 633 nm, from ε∞ in a finite field, with that spectrum's dispersion.", "check_against_measurements": {"summary": "Against measurements on dense films and bulk glasses of oxides and oxynitrides, this method's mean error, and its root-mean-square error in a change, were: density 1% low and 5% (45 cases); Young's modulus 18% low and 21% (29 cases); index 1% high and 3% (34 cases); dielectric constant κ 3% low and 37% (76 cases); Tauc gap 13% low and 23% (31 cases, and 1 with no value). Over amorphous materials of all sorts, they were 1% high and 2% for 50 bond lengths, and 1% high and 13% for 53 coordination numbers. No formation energy or thermal conductivity was compared.", "properties": {"density": {"bar": "met", "least_change_taken_as_resolved": "12%"}, "Young's modulus": {"bar": "missed, with an error in a change of 21% (23% among films), against a bar of 11% and 64% for predicting no change", "least_change_taken_as_resolved": "26%"}, "refractive index": {"bar": "missed, with an error in a change of 4.1% among films, against a bar of 3.5% and 19% for predicting no change", "least_change_taken_as_resolved": "7%"}, "dielectric constant κ": {"bar": "missed, with an error in a change of 37% (45% among films), against a bar of 15% and 90% for predicting no change", "least_change_taken_as_resolved": "45%"}, "Tauc gap": {"bar": "missed, with an error in a change of 23%, against a bar of 9% and 39% for predicting no change", "least_change_taken_as_resolved": "26%"}, "mean bond length": {"bar": "missed, with an error in a change of 2.7% among films, against a bar of 2% and 22% for predicting no change", "least_change_taken_as_resolved": "4%"}, "mean coordination number": {"bar": "missed, with an error in a change of 13% (15% among films), against a bar of 10% and 69% for predicting no change", "least_change_taken_as_resolved": "17%"}}}, "caution": "Some of these results are doubtful; see the notes after them.", "atoms_in_the_cell": {"B": 9, "N": 9, "O": 56, "Si": 28}, "density_g_per_cm3": 2.29, "youngs_modulus_gpa": 78.817, "mean_coordination": 3.757, "mean_bond_length_angstrom": 1.591, "formation_energy_ev_per_atom": -2.552, "bulk_modulus_gpa": 54.695, "shear_modulus_gpa": 31.281, "failures": [], "structure_from_the_learned_potential": {"cubic_cell_side_angstrom": 11.152, "positions_angstrom": {"B": [[4.955, 10.214, 3.418], [4.421, 3.389, 1.471], [1.032, 2.861, 6.637], [0.855, 0.457, 5.899], [0.716, 2.625, 10.864], [0.651, 5.196, 0.498], [3.019, 0.121, 4.633], [8.409, 5.892, 3.941], [10.538, 7.855, 9.239]], "N": [[10.538, 2.048, 10.678], [10.549, 10.423, 0.936], [3.297, 7.418, 4.71], [1.592, 0.21, 4.577], [1.123, 1.517, 6.682], [10.999, 10.596, 6.455], [8.626, 3.617, 0.843], [0.465, 3.676, 5.501], [5.79, 3.932, 1.507]], "O": [[4.908, 9.228, 9.436], [10.251, 8.114, 6.062], [1.492, 2.61, 3.195], [3.633, 7.584, 7.66], [7.88, 0.955, 4.829], [5.866, 5.389, 6.582], [10.573, 5.533, 1.013], [10.142, 9.397, 3.496], [7.018, 3.004, 6.276], [6.1, 0.519, 6.709], [5.886, 0.049, 3.331], [5.753, 6.81, 8.862], [5.262, 6.333, 3.082], [3.584, 7.239, 10.371], [1.268, 3.829, 7.676], [7.876, 5.187, 4.968], [0.343, 8.294, 8.335], [2.098, 0.563, 1.816], [1.38, 6.205, 6.158], [3.649, 10.513, 3.682], [1.774, 8.874, 0.298], [9.118, 9.511, 7.984], [3.754, 0.759, 5.6], [6.815, 1.581, 0.535], [1.777, 1.787, 10.698], [0.958, 3.923, 0.093], [1.656, 5.226, 3.691], [3.696, 4.159, 2.372], [10.631, 8.149, 10.546], [3.281, 7.546, 1.921], [5.552, 4.074, 4.329], [0.196, 10.606, 9.85], [10.462, 4.007, 3.064], [9.519, 7.023, 8.88], [10.232, 5.332, 7.162], [0.599, 7.511, 4.017], [1.593, 6.17, 0.402], [8.361, 10.991, 2.471], [9.016, 7.097, 4.181], [7.49, 7.464, 6.919], [3.973, 0.118, 8.172], [7.999, 2.47, 9.617], [3.998, 2.283, 0.852], [8.678, 0.123, 10.346], [4.503, 9.517, 6.21], [7.356, 2.292, 2.877], [10.737, 0.817, 3.007], [3.737, 0.024, 10.843], [8.367, 5.451, 2.654], [6.14, 0.358, 9.565], [5.236, 8.887, 3.214], [8.395, 9.809, 5.783], [9.822, 4.421, 9.626], [1.87, 8.948, 6.327], [8.64, 1.004, 7.197], [7.789, 5.241, 8.272]], "Si": [[1.781, 6.551, 4.605], [9.939, 10.655, 2.487], [9.349, 10.754, 6.848], [9.363, 5.462, 8.501], [9.23, 3.161, 10.45], [1.195, 1.021, 3.121], [6.68, 6.243, 7.684], [0.731, 3.861, 3.862], [7.351, 1.428, 6.26], [8.638, 8.531, 6.756], [6.584, 4.371, 5.523], [7.346, 0.746, 3.333], [0.325, 9.445, 11.038], [3.379, 8.326, 6.23], [4.427, 7.728, 9.085], [4.596, 11.098, 6.691], [5.148, 4.739, 2.906], [0.552, 4.895, 6.665], [10.287, 8.053, 4.32], [9.542, 4.624, 1.883], [0.386, 9.049, 6.909], [7.38, 1.09, 10.259], [2.893, 1.154, 0.515], [2.561, 7.448, 0.468], [10.254, 0.344, 10.717], [4.667, 10.822, 9.567], [7.145, 2.919, 1.403], [4.243, 7.594, 3.232]]}}, "structure_relaxed_by_dft": {"cubic_cell_side_angstrom": 11.138, "positions_angstrom": {"B": [[4.95, 10.219, 3.412], [4.412, 3.374, 1.478], [1.071, 2.83, 6.663], [0.878, 0.495, 5.925], [0.718, 2.631, 10.843], [0.639, 5.199, 0.51], [3.012, 0.146, 4.625], [8.391, 5.865, 3.937], [10.533, 7.852, 9.21]], "N": [[10.532, 2.047, 10.644], [10.532, 10.409, 0.923], [3.305, 7.402, 4.707], [1.591, 0.244, 4.581], [1.134, 1.499, 6.78], [10.981, 10.587, 6.414], [8.622, 3.609, 0.831], [0.497, 3.654, 5.501], [5.784, 3.913, 1.512]], "O": [[4.887, 9.206, 9.439], [10.231, 8.098, 6.05], [1.462, 2.617, 3.146], [3.616, 7.573, 7.658], [7.864, 0.945, 4.826], [5.835, 5.387, 6.564], [10.545, 5.533, 1.025], [10.104, 9.378, 3.481], [6.995, 2.998, 6.274], [6.097, 0.513, 6.719], [5.875, 0.073, 3.307], [5.748, 6.804, 8.853], [5.282, 6.329, 3.082], [3.578, 7.207, 10.367], [1.298, 3.86, 7.682], [7.857, 5.177, 4.975], [0.353, 8.295, 8.309], [2.076, 0.544, 1.818], [1.368, 6.206, 6.143], [3.644, 10.513, 3.676], [1.783, 8.861, 0.299], [9.116, 9.505, 7.981], [3.762, 0.764, 5.594], [6.816, 1.573, 0.534], [1.787, 1.8, 10.697], [0.945, 3.932, 0.088], [1.641, 5.227, 3.679], [3.684, 4.177, 2.359], [10.629, 8.141, 10.518], [3.291, 7.533, 1.93], [5.535, 4.056, 4.315], [0.227, 10.598, 9.836], [10.428, 4.027, 3.087], [9.514, 7.017, 8.842], [10.22, 5.313, 7.135], [0.613, 7.527, 4.008], [1.579, 6.175, 0.435], [8.342, 10.984, 2.447], [9.035, 7.052, 4.158], [7.474, 7.451, 6.899], [3.955, 0.107, 8.166], [7.982, 2.464, 9.596], [3.995, 2.248, 0.896], [8.676, 0.119, 10.316], [4.506, 9.503, 6.206], [7.376, 2.301, 2.874], [10.706, 0.815, 3.003], [3.724, 0.015, 10.839], [8.314, 5.417, 2.651], [6.126, 0.344, 9.56], [5.24, 8.888, 3.227], [8.368, 9.796, 5.778], [9.809, 4.424, 9.608], [1.877, 8.949, 6.308], [8.636, 1.01, 7.192], [7.777, 5.23, 8.245]], "Si": [[1.782, 6.549, 4.596], [9.918, 10.638, 2.474], [9.346, 10.748, 6.83], [9.351, 5.452, 8.47], [9.22, 3.155, 10.42], [1.18, 1.02, 3.124], [6.66, 6.231, 7.667], [0.724, 3.855, 3.864], [7.342, 1.424, 6.259], [8.624, 8.521, 6.756], [6.559, 4.36, 5.517], [7.341, 0.752, 3.325], [0.335, 9.435, 11.025], [3.38, 8.315, 6.223], [4.415, 7.707, 9.08], [4.591, 11.085, 6.689], [5.146, 4.737, 2.895], [0.562, 4.881, 6.653], [10.275, 8.04, 4.31], [9.514, 4.618, 1.887], [0.391, 9.054, 6.884], [7.371, 1.079, 10.24], [2.881, 1.14, 0.529], [2.565, 7.434, 0.482], [10.253, 0.345, 10.684], [4.65, 10.8, 9.56], [7.147, 2.913, 1.396], [4.256, 7.588, 3.238]]}}, "notes_on_the_results": {"known_limit": "Over the 6 cells of amorphous Si₇₅B₂₅ oxynitride with 14% N, 8 of the 54 B atoms have only two neighbours. The learned potential's fast quench often leaves such atoms, so boron's coordination here, and the properties that depend on it, needn't be a real glass's."}, "run_times": ["melt and quench on the learned potential PET-MAD-S 1.6 (with VASP's single points, to correct its pressure), 6 runs (99 to 102 atoms): 5,478 to 5,913 s each on 4 vCPUs (AMD EPYC).", "r²SCAN+rVV10 relaxation in VASP, 6 runs (99 to 102 atoms): 281 to 654 s each on 16 vCPUs (AMD EPYC).", "r²SCAN response to a field in VASP, 4 runs (99 to 102 atoms): 683 to 1,473 s each on 16 vCPUs (AMD EPYC, Intel Xeon).", "r²SCAN response to a field in VASP (again, by damped steps, as the Born charges had missed their sum rule), 2 runs (99 atoms): 1,956 to 2,335 s each on 16 vCPUs (AMD EPYC).", "r²SCAN+rVV10 force constants in VASP, 4 runs (99 to 102 atoms): 426 to 691 s each on 16 vCPUs (AMD EPYC).", "r²SCAN+rVV10 elastic constants in VASP, 6 runs (99 to 102 atoms): 661 to 1,017 s each on 16 vCPUs (AMD EPYC, Intel Xeon).", "HSE06 levels in VASP, 4 runs (99 to 102 atoms): 121 to 148 s each on 16 vCPUs (AMD EPYC, Intel Xeon).", "r²SCAN optical spectrum in VASP, 4 runs (99 to 102 atoms): 309 to 714 s each on 16 vCPUs (AMD EPYC, Intel Xeon)."]}